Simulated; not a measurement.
{"material": "amorphous Hf₈₃Ta₁₂Si₅ oxide", "family": "amorphous high-κ oxides", "design": {"base": "Hf", "second": "Ta", "second_percent": 12, "third": "Si", "third_percent": 5, "fourth": null, "fourth_percent": 0, "nitrogen": 0}, "nominal_atomic_percent": {"Hf": 27.12, "O": 67.32, "Si": 1.63, "Ta": 3.92}, "method": "One cell of this glass, which learned potentials quenched from the melt and DFT then relaxed. One cell's values scatter about the glass's. Springs kept the hot anions from pairing. So fast a quench leaves more disorder than a real glass has, and the composition may really crystallise or unmix. VASP then calculated the cells in r²SCAN+rVV10 at one k-point, without spin. A cell counts as relaxed if no force is over 0.15 eV/Å. A learned potential proposes how the ions follow a strain or a field, and directions in which it slides are pinned. That can leave one cell's modulus a fifth too high. The moduli are Voigt's averages, an upper bound. Neighbours are counted within 1.32 times the cation's usual distance to its three nearest anions, and their means are over the cations. The mean bond length averages each kind of bond's median. The formation energy is from the elements' crystals and molecules, whose runs had their own cutoff and k-meshes, with no correction. The electrons' responses are plain r²SCAN's. The spectrum is of independent electrons on a finer mesh, with the empty bands raised by HSE06's shift. Tauc's line is fitted where α is 30,000 to 200,000 per cm, and no gap is given where it ends well below the cells' lowest transitions. The index is at 633 nm, from ε∞ in a finite field, with that spectrum's dispersion.", "check_against_measurements": {"summary": "Against measurements on dense films and bulk glasses of oxides and oxynitrides, this method's mean error, and its root-mean-square error in a change, were: density 1% low and 5% (45 cases); Young's modulus 18% low and 21% (29 cases); index 1% high and 3% (34 cases); dielectric constant κ 3% low and 37% (76 cases); Tauc gap 13% low and 23% (31 cases, and 1 with no value). Over amorphous materials of all sorts, they were 1% high and 2% for 50 bond lengths, and 1% high and 13% for 53 coordination numbers. No formation energy or thermal conductivity was compared.", "properties": {"density": {"bar": "met", "least_change_taken_as_resolved": "12%"}, "Young's modulus": {"bar": "missed, with an error in a change of 21% (23% among films), against a bar of 11% and 64% for predicting no change", "least_change_taken_as_resolved": "26%"}, "refractive index": {"bar": "missed, with an error in a change of 4.1% among films, against a bar of 3.5% and 19% for predicting no change", "least_change_taken_as_resolved": "7%"}, "dielectric constant κ": {"bar": "missed, with an error in a change of 37% (45% among films), against a bar of 15% and 90% for predicting no change", "least_change_taken_as_resolved": "57%"}, "Tauc gap": {"bar": "missed, with an error in a change of 23%, against a bar of 9% and 39% for predicting no change", "least_change_taken_as_resolved": "26%"}, "mean bond length": {"bar": "missed, with an error in a change of 2.7% among films, against a bar of 2% and 22% for predicting no change", "least_change_taken_as_resolved": "4%"}, "mean coordination number": {"bar": "missed, with an error in a change of 13% (15% among films), against a bar of 10% and 69% for predicting no change", "least_change_taken_as_resolved": "17%"}}}, "atoms_in_the_cell": {"Hf": 27, "O": 68, "Si": 2, "Ta": 4}, "density_g_per_cm3": 8.772, "youngs_modulus_gpa": 148.599, "mean_coordination": 6.121, "mean_bond_length_angstrom": 2.069, "formation_energy_ev_per_atom": -3.586, "static_dielectric_constant": 16.728, "refractive_index": 2.062, "tauc_gap_ev": 5.217, "bulk_modulus_gpa": 135.213, "shear_modulus_gpa": 56.423, "electronic_dielectric_constant": 4.124, "hse06_gap_between_levels_at_gamma_ev": 4.845, "failures": [], "structure_from_the_learned_potential": {"cubic_cell_side_angstrom": 10.847, "positions_angstrom": {"Hf": [[1.734, 6.368, 0.259], [2.666, 9.861, 3.493], [8.002, 10.288, 5.493], [3.294, 6.16, 3.66], [6.729, 2.195, 7.269], [8.298, 7.207, 6.732], [3.239, 1.074, 6.808], [4.934, 9.15, 6.112], [2.357, 7.103, 7.902], [5.899, 0.213, 2.891], [8.944, 9.547, 2.037], [0.273, 7.71, 4.608], [6.566, 5.518, 3.361], [5.082, 10.589, 9.728], [2.315, 2.022, 2.268], [8.813, 6.471, 0.534], [5.277, 7.316, 9.533], [4.584, 2.894, 4.342], [8.501, 2.196, 3.536], [1.545, 9.838, 10.782], [5.068, 5.854, 6.58], [1.239, 3.736, 4.984], [7.023, 4.848, 9.114], [8.444, 9.467, 9.397], [8.935, 4.508, 5.427], [4.36, 4.351, 0.596], [10.213, 1.298, 0.609]], "O": [[5.925, 4.124, 7.463], [4.958, 5.327, 9.757], [0.91, 0.951, 10.124], [10.457, 10.156, 0.751], [1.208, 8.065, 6.439], [7.861, 2.858, 8.975], [7.128, 5.877, 5.347], [4.723, 4.93, 4.752], [0.829, 2.676, 1.081], [4.005, 1.215, 3.25], [0.708, 9.941, 4.281], [1.953, 0.056, 1.911], [1.276, 1.631, 4.112], [4.374, 7.786, 7.661], [8.523, 0.545, 10.387], [3.469, 2.481, 0.596], [7.028, 6.516, 10.366], [5.042, 8.484, 0.315], [10.74, 6.116, 0.842], [1.762, 8.215, 0.95], [3.12, 7.166, 9.739], [5.195, 6.992, 2.631], [2.754, 3.699, 3.402], [7.991, 4.148, 3.583], [6.995, 8.61, 6.214], [1.45, 5.728, 4.505], [6.024, 0.671, 0.74], [3.103, 5.754, 1.645], [9.653, 8.99, 5.986], [10.15, 0.854, 2.66], [10.227, 3.397, 4.225], [8.649, 5.145, 7.464], [6.357, 3.692, 0.069], [9.642, 0.812, 5.09], [3.149, 5.54, 7.055], [9.814, 10.472, 8.313], [7.492, 0.337, 7.091], [4.404, 7.404, 5.166], [2.97, 2.093, 8.552], [7.961, 0.08, 3.344], [1.23, 9.003, 8.852], [9.789, 8.318, 3.182], [6.48, 9.198, 9.183], [6.839, 9.145, 2.136], [0.746, 6.106, 8.852], [4.444, 9.504, 2.589], [6.011, 10.294, 4.772], [3.38, 10.272, 5.334], [2.194, 7.924, 3.634], [0.008, 4.209, 6.634], [2.85, 2.787, 5.768], [7.873, 6.368, 2.203], [8.706, 8.48, 0.299], [8.466, 2.314, 1.354], [0.274, 3.252, 9.224], [4.464, 10.491, 7.713], [9.094, 7.865, 8.423], [9.049, 4.998, 9.905], [3.302, 10.557, 10.364], [6.406, 2.06, 3.594], [9.722, 6.451, 5.37], [2.446, 4.467, 10.343], [5.867, 1.474, 9.176], [1.329, 0.293, 6.878], [7.973, 2.769, 5.785], [6.541, 6.573, 7.902], [5.245, 4.225, 2.435], [5.1, 1.86, 6.064]], "Si": [[5.421, 8.392, 1.868], [0.054, 0.57, 4.116]], "Ta": [[10.362, 4.761, 8.476], [1.969, 2.623, 10.001], [7.158, 1.994, 10.653], [0.294, 9.692, 7.325]]}}, "structure_relaxed_by_dft": {"cubic_cell_side_angstrom": 10.818, "positions_angstrom": {"Hf": [[1.736, 6.362, 0.251], [2.647, 9.821, 3.471], [7.972, 10.261, 5.467], [3.286, 6.121, 3.649], [6.716, 2.168, 7.257], [8.276, 7.189, 6.715], [3.236, 1.049, 6.784], [4.921, 9.117, 6.09], [2.348, 7.082, 7.868], [5.87, 0.222, 2.88], [8.92, 9.551, 2.029], [0.28, 7.663, 4.586], [6.54, 5.517, 3.373], [5.078, 10.559, 9.72], [2.318, 2.025, 2.265], [8.786, 6.474, 0.547], [5.26, 7.3, 9.504], [4.57, 2.881, 4.341], [8.476, 2.203, 3.508], [1.547, 9.811, 10.756], [5.055, 5.821, 6.577], [1.222, 3.713, 4.976], [7.01, 4.84, 9.096], [8.415, 9.45, 9.364], [8.9, 4.487, 5.419], [4.35, 4.354, 0.592], [10.198, 1.295, 0.587]], "O": [[5.927, 4.102, 7.451], [4.942, 5.308, 9.703], [0.915, 0.944, 10.083], [10.436, 10.118, 0.712], [1.191, 8.031, 6.415], [7.864, 2.844, 8.965], [7.104, 5.859, 5.357], [4.729, 4.906, 4.748], [0.836, 2.67, 1.074], [3.987, 1.209, 3.244], [0.71, 9.902, 4.289], [1.938, 0.064, 1.896], [1.259, 1.63, 4.085], [4.36, 7.74, 7.618], [8.471, 0.512, 10.399], [3.473, 2.481, 0.595], [6.995, 6.5, 10.362], [5.032, 8.508, 0.298], [10.717, 6.122, 0.855], [1.787, 8.202, 0.974], [3.12, 7.164, 9.709], [5.171, 6.969, 2.598], [2.742, 3.707, 3.4], [7.963, 4.151, 3.574], [6.966, 8.573, 6.171], [1.428, 5.706, 4.489], [5.987, 0.683, 0.746], [3.095, 5.74, 1.627], [9.607, 8.961, 5.984], [10.117, 0.813, 2.633], [10.188, 3.377, 4.202], [8.618, 5.126, 7.45], [6.339, 3.698, 0.083], [9.609, 0.795, 5.075], [3.123, 5.508, 7.018], [9.796, 10.469, 8.306], [7.481, 0.305, 7.101], [4.402, 7.372, 5.134], [2.98, 2.091, 8.515], [7.926, 0.106, 3.331], [1.243, 8.969, 8.825], [9.762, 8.319, 3.176], [6.459, 9.163, 9.138], [6.821, 9.134, 2.141], [0.755, 6.088, 8.841], [4.428, 9.481, 2.583], [5.989, 10.287, 4.766], [3.37, 10.235, 5.308], [2.197, 7.882, 3.623], [0.005, 4.19, 6.616], [2.844, 2.753, 5.735], [7.851, 6.379, 2.222], [8.671, 8.472, 0.302], [8.459, 2.334, 1.338], [0.269, 3.239, 9.216], [4.455, 10.445, 7.695], [9.09, 7.839, 8.411], [9.025, 4.998, 9.892], [3.291, 10.567, 10.334], [6.382, 2.07, 3.585], [9.691, 6.425, 5.358], [2.446, 4.463, 10.305], [5.854, 1.475, 9.15], [1.321, 0.299, 6.85], [7.95, 2.74, 5.765], [6.531, 6.562, 7.893], [5.22, 4.226, 2.437], [5.098, 1.845, 6.057]], "Si": [[5.407, 8.378, 1.853], [0.048, 0.553, 4.1]], "Ta": [[10.33, 4.749, 8.465], [1.978, 2.612, 9.974], [7.138, 1.999, 10.63], [0.284, 9.666, 7.306]]}}, "run_times": ["melt and quench on the learned potential PET-MAD-S 1.6 (with VASP's single points, to correct its pressure), 6 runs (98 to 101 atoms): 3,512 to 8,797 s each on 4 vCPUs (AMD EPYC, Intel Xeon).", "r²SCAN+rVV10 relaxation in VASP, 6 runs (98 to 101 atoms): 225 to 745 s each on 16 vCPUs (AMD EPYC, Intel Xeon).", "r²SCAN response to a field in VASP, 4 runs (98 to 101 atoms): 1,013 to 1,653 s each on 16 vCPUs (AMD EPYC, Intel Xeon).", "r²SCAN+rVV10 force constants in VASP, 4 runs (98 to 101 atoms): 593 to 1,006 s each on 16 vCPUs (AMD EPYC, Intel Xeon).", "r²SCAN+rVV10 elastic constants in VASP, 6 runs (98 to 101 atoms): 734 to 1,589 s each on 16 vCPUs (AMD EPYC, Intel Xeon).", "HSE06 levels in VASP, 4 runs (98 to 101 atoms): 159 to 327 s each on 16 vCPUs (AMD EPYC, Intel Xeon).", "r²SCAN optical spectrum in VASP, 4 runs (98 to 101 atoms): 539 to 840 s each on 16 vCPUs (AMD EPYC)."]}